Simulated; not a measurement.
{"formula": "Cu6TiNbS8", "space_group": "P-4m2", "property": "optical response and colour of a metal", "method": {"name": "r²SCAN", "program": "dft", "known_error": "In our tests on 21 metals, its reflectance near 633 nm missed the measured one by 4 percentage points in the median, but by 19 to 28 in copper, TiN and AuAl₂, and in an earlier test by 38 in VN."}, "notes": ["The spectrum is that of independent particles, without local fields or spin–orbit coupling. The free electrons' damping isn't calculated, but taken as 0.1 eV. The transitions between bands are smeared by 0.1 eV, and their lifetimes, which would smooth peaks and dips, are left out.", "A reflectance is a flat surface's at normal incidence, and the colour is that of its mirror reflection in daylight. They and ε are means over polarisations. The film is free-standing and has that mean ε, and the sunlight is AM1.5G. The sphere is far smaller than the wavelength, and a value for a range is a mean over photon energy.", "r²SCAN puts the filled d bands of Cu too high, so any transitions from them begin too low, in a true metal by some tenths of an eV.", "The lowest plasmon is taken as the first energy at which ε₁ rises through zero with an ε₂ under 2, or under 5 if that zero is sharp. The strongest peak of energy loss can lie far higher."], "values": {"unscreened_plasma_energy_of_free_electrons_eV": 1.58, "polarisation_of_plasmon_and_onset": "none, as they are those of the mean ε", "lowest_plasmon_eV": 0.66, "interband_onset_eV": null, "width_of_clear_window_above_plasmon_eV": 0.45, "reflectance_percent": {"450 nm": 32, "550 nm": 24, "633 nm": 22, "650 nm": 22}, "permittivity_at_633_nm": {"ε1": 7.6, "ε2": 0.85}, "interband_ε2": {"0.5 eV": 2.0, "0.75 eV": 0.35, "1 eV": 0.45, "1.25 eV": 1.6, "1.5 eV": 0.47, "2 eV": 0.88, "3 eV": 6.7, "5 eV": 3.5}, "colour_CIELAB": {"L*": 57, "a*": -1, "b*": -10, "C*": 10}, "sunlight_absorbed_by_an_opaque_piece_percent": 78, "daylight_through_a_10_nm_film_percent": 78, "width_of_hyperbolic_range_eV": 0.0, "absorption_of_a_small_sphere_in_water_um2_per_um3": {"400 to 700 nm": 3.7, "700 to 1350 nm": 1.4}, "mean_interband_ε2_from_800_to_2500_nm": 0.85}, "structure": {"cell": {"a": 7.741, "c": 5.478}, "sites": [["Cu", "1a", 0, 0, 0], ["Cu", "1b", 0.5, 0.5, 0], ["Cu", "4i", 0.2511, 0.2511, 0.5], ["Ti", "1c", 0.5, 0.5, 0.5], ["Nb", "1d", 0, 0, 0.5], ["S", "4j", 0.2433, 0, 0.2575], ["S", "4k", 0.2615, 0.5, 0.2606]], "relaxed_in": "r²SCAN", "starting_structure": "a guess, made by putting other elements into another crystal's structure, and relaxing or resizing it with learned potentials"}, "ground_state": {"method": "r²SCAN", "program": "dft", "energy_above_hull_meV_per_atom": 13, "magnetic_order": "none"}, "notes_on_the_results": {"notes": ["With the transitions between bands, the lowest plasmon lies at 0.66 eV, where the mean ε₁ rises through zero and ε₂, with the free electrons' part, is 1.6. By axis, the lowest plasmons are: 0.65 eV across c and 0.68 eV along c.", "Up to 8 eV, the mean ε₂ of the transitions between bands has local peaks of 1.6 at 1.2 eV, 0.88 at 2.0 eV, 11 at 3.8 eV and 7.6 at 6.4 eV. It is already over 1 at 0.3 eV, the lowest energy that is looked at, so no onset is given. But it falls under 1 higher up. Counting only energies below 5 eV, it stays there longest from 1.38 eV, and that stretch ends at 2.39 eV. It stays under 1 from the plasmon up to 1.11 eV, which is a clear window of 0.45 eV.", "Between 0.5 and 5 eV, a small sphere of it in water absorbs with its most prominent peak at 4.88 eV, where its cross-section for each volume is 53 μm² per μm³ and ε is 1.1 + 4.4i for the polarisation that absorbs most. The sphere's plasmon needs ε₁ near −3.5 and a small ε₂.", "The remaining notes are on the crystal's structure and ground state.", "The ground state's Fermi level lies about 0.2 eV below a gap of about 1.8 eV, with 1 hole between them for every 16 atoms."]}, "run_times": {"this_property": ["r²SCAN single point with independent-particle optics (16 atoms, 180 k-points, 45-point k-mesh for the optics, 198 bands, k·p interpolation between the k-points): 2.1 min on 4 vCPUs (AMD EPYC)."]}}